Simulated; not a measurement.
{"formula": "Ti2Nb4C3Sb3", "space_group": "C2/c", "property": "orbital make-up of the electronic states", "method": {"name": "r²SCAN, with Löwdin's projections of the states", "program": "our DFT code", "known_error": "In our tests on 61 crystals, our DFT code and VASP agreed within 0.05 eV on a centre and 1 point on a share nine times in ten, but another choice of orbitals often changes a share by 10 to 60% of itself, and typically moves a centre by 0.1 eV, or by 0.3 for an early metal's d and 0.7 for a metal's p."}, "notes": ["Our DFT code projects the states on free atoms' orbitals, made orthogonal by Löwdin's method, and our own script averages over energy, so counts and shares are approximate.", "A shell's centre is the mean energy of the middle 80% of its filled states, over all its element's atoms, and its marks are the means around their 10% and 90% points. Its count includes its share of the bonds, so a formally empty shell has one too.", "Energies are from the Fermi level, and states are counted down to −17 eV. A shell may have gaps between its marks, so its centre is a mean and needn't be a level. Weight in a distant band can pull a mark far out, and the centre too.", "Densities of states are of both spins, and are converged to about 5%, except beside narrow peaks and in dips. Those at the Fermi level are averaged over about 0.1 eV, so beside a steep edge they take in its tail.", "The rest of the states lies in shells that aren't named, such as most elements' outer s, or in no orbital, as between the atoms. Most metals' empty p shells aren't projected on, so their neighbours' counts and shares take in part of that weight.", "These states are calculated without spin–orbit coupling, which would split Sb 5p."], "values": {"filled_shells": {"Ti 3d": {"electrons_per_atom": 2.9, "centre_eV": -2.71, "lower_mark_eV": -6.9, "upper_mark_eV": -0.6}, "Nb 4d": {"electrons_per_atom": 4.2, "centre_eV": -3.35, "lower_mark_eV": null, "upper_mark_eV": -0.8}, "C 2p": {"electrons_per_atom": 3.3, "centre_eV": -4.24, "lower_mark_eV": -5.7, "upper_mark_eV": -2.7}, "Sb 5s": {"electrons_per_atom": 1.6, "centre_eV": -10.16, "lower_mark_eV": -12.1, "upper_mark_eV": -5.9}, "Sb 5p": {"electrons_per_atom": 3.5, "centre_eV": -3.79, "lower_mark_eV": -7.0, "upper_mark_eV": -1.0}}, "states_at_the_fermi_level_per_eV_per_atom": 0.32, "mean_states_per_eV_per_atom_in_ranges_from_the_fermi_level": {"−1.5 to 0 eV": 0.44, "−0.3 to 0 eV": 0.29, "0 to 0.3 eV": 0.45, "0 to 1.5 eV": 0.64}, "shares_at_the_fermi_level_percent": {"Nb 4d": 46, "Ti 3d": 25, "Sb 5p": 17, "C 2p": 7, "Sb 5s": 2, "the rest": 4}, "states_at_the_fermi_level_per_eV_per_atom_of_its_element": {"Ti 3d": 0.48, "Nb 4d": 0.44, "C 2p": 0.084, "Sb 5s": 0.022, "Sb 5p": 0.22}}, "structure": {"cell": {"a": 10.047, "b": 5.814, "c": 13.291, "beta": 104.57}, "sites": [["Ti", "8f", 0.0555, 0.0834, 0.9167], ["Nb", "8f", 0.111, 0.4169, 0.0828], ["Nb", "8f", 0.2223, 0.4165, 0.4173], ["C", "4c", 0.25, 0.25, 0], ["C", "8f", 0.0807, 0.242, 0.5], ["Sb", "4e", 0, 0.59, 0.25], ["Sb", "8f", 0.1634, 0.0807, 0.2496]], "relaxed_in": "r²SCAN", "starting_structure": "a calculated one from the Open Quantum Materials Database"}, "ground_state": {"method": "r²SCAN", "program": "our DFT code", "energy_above_hull_meV_per_atom": 30, "magnetic_order": "none"}, "notes_on_the_results": {"notes": ["Part of Nb 4d lies far down, among the s bands, which pull its lower mark down to −8.3 eV, so that isn't given as a value.", "Within 1.5 eV of the Fermi level the density of states, per eV and atom and averaged over about 0.1 eV, is highest (0.93) at +1.40 eV. Within 1.5 eV of the Fermi level it is lowest (0.28) at −0.10 eV."]}, "run_times": {"this_property": ["Our DFT code, r²SCAN single point with density of states (24 atoms, 147 k-points, 845-point k-mesh for the density of states): 4.3 min on 16 vCPUs (Intel Xeon)."]}}